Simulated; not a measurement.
{"formula": "HgUBr3", "space_group": "R-3", "property": "electric field gradients and quadrupole couplings", "method": {"name": "r²SCAN+rVV10", "program": "dft", "known_error": "These runs use the DFT code's usual PAW data, as the ground state did."}, "notes": ["The gradients are for atoms at rest. Vzz is the tensor's principal value of largest size. A coupling is the size of eQVzz/h, for the isotope's tabulated quadrupole moment Q (Stone, IAEA, INDC(NDS)-0833, 2021).", "Spin–orbit coupling is left out, which can move the gradients at and beside Hg and U. In our tests it moved some heavy elements' by next to nothing, and Bi's in Bi₂Se₃ by over half.", "We haven't compared a gradient at Hg with measurement, so the known error doesn't cover it.", "The gradients are those of the magnetic state, whose order, uneven filling of the orbitals or slight distortion can give a site a gradient or an asymmetry that the structure's symmetry forbids. Where it makes a site's atoms differ, the largest is given. An NQR line leaves out the hyperfine field of that order, which would split it.", "The remaining notes are on the crystal's structure and ground state.", "A partly filled 5f shell has several states in r²SCAN, and a calculation can end in one that is up to 0.1 eV per atom above the lowest, with another gap and another ranking of the magnetic orders.", "The ground state's moments on uranium are the spins alone, without the orbital moments that spin–orbit coupling brings. The real moments on uranium, and their order, may be quite different, or they may vanish.", "r²SCAN puts the filled 5f levels of uranium too high and the empty ones too low, so the real gap may be much wider than r²SCAN's, as it was by 1.5 to 2 eV in our tests of three dioxides.", "With spin–orbit coupling a gap in r²SCAN+rVV10 is usually too narrow, so it needn't be nearer the real one than the gap without.", "r²SCAN+rVV10 can choose the wrong magnetic order, or give one to a crystal that really has none."], "caution": "The crystal's structure or ground state is in some doubt; see the notes after the results.", "values": {"sites": {"Hg": {"Vzz_1e21_V_per_m2": 3.52, "asymmetry": 0.0, "Vzz_axis": "along c (towards a neighbouring U)", "isotope": "201Hg", "quadrupole_coupling_size_MHz": 32.9, "highest_NQR_line_MHz": 16.4}, "U": {"Vzz_1e21_V_per_m2": null}, "Br": {"Vzz_1e21_V_per_m2": -10.8, "asymmetry": 0.29, "isotope": "79Br", "quadrupole_coupling_size_MHz": 80.5, "highest_NQR_line_MHz": 40.8}}}, "structure": {"cell": {"a": 7.502, "c": 22.483}, "sites": [["Hg", "6c", 0, 0, 0.1668], ["U", "6c", 0, 0, 0.3108], ["Br", "18f", 0.0492, 0.3617, 0.0647]], "relaxed_in": "r²SCAN+rVV10", "starting_structure": "a calculated one from the Alexandria database"}, "ground_state": {"method": "r²SCAN+rVV10", "program": "dft", "energy_above_hull_meV_per_atom": 147, "magnetic_order": "ferromagnetic", "kind_of_order_is_decided_in_this_method": false}, "notes_on_the_results": {"notes": ["In 10²¹ V/m², Vzz comes out as +7.05 (asymmetry 0.00) at U. That isn't given as a value, since the f shell may be partly filled, and this calculation can't be relied on for which of its orbitals are filled.", "The remaining notes are on the crystal's structure and ground state.", "The crystal's relaxation moved far from the starting structure.", "The magnetic order is undecided, since the lowest states are too close to rank with confidence."]}, "run_times": {"this_property": ["r²SCAN+rVV10 single point with electric field gradients (10 atoms, 128 k-points, spin-polarised): 1.8 min on 4 vCPUs (Intel Xeon)."]}}